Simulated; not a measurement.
{"formula": "RbGeH2", "space_group": "C2", "property": "spin–orbit splittings at the band edges", "method": {"name": "r²SCAN with spin–orbit coupling", "program": "dft", "known_error": "In our tests on 11 semiconductors with no atom heavier than tellurium, r²SCAN's split-off energies were typically 5% under the measured ones (in Carrier and Wei, arXiv:cond-mat/0403409), while its gaps are usually too narrow, and its spin splittings have had only one test against measurement (Sakano et al., arXiv:1205.3005)."}, "notes": ["The bands, and so the gap, were made self-consistent with spin–orbit coupling, with no atom moved.", "Coordinates of k are in the reciprocal axes of the conventional cell.", "The remaining notes are on the crystal's structure and ground state.", "The gap in r²SCAN+rVV10 is typically 20 to 30% too narrow, by our tests."], "structure": {"cell": {"a": 11.69, "b": 5.355, "c": 8.055, "beta": 131.05}, "sites": [["Rb", "4c", 0.2415, 0, 0.2436], ["Ge", "4c", -0.005, 0.4795, 0.8376], ["H", "4c", 0.013, 0.7692, 0.8089], ["H", "4c", 0.186, 0.4973, 0.3409]], "relaxed_in": "r²SCAN+rVV10", "starting_structure": "a calculated one from the Alexandria database"}, "values": {"r²SCAN_gap_without_the_coupling_eV": 2.36, "r²SCAN_gap_with_the_coupling_eV": 2.36, "valence_top_at": "zone-boundary point k = (1, 0, −0.5)", "conduction_bottom_at": "near k = (0.31, 0, −0.44)", "valence_spin_splitting_meV": 0, "valence_spin_splitting_coefficient_α_eV_Å": 0.08, "conduction_spin_splitting_meV": 12}, "ground_state": {"method": "r²SCAN+rVV10", "program": "dft", "energy_above_hull_meV_per_atom": 23, "magnetic_order": "none"}, "notes_on_the_results": {"notes": ["Without the coupling, neither edge is a threefold level that lies clear of the other bands, so no split-off energy is given.", "Spins at the valence edge: the band's two branches lie within 1 meV of each other. Near the zone-boundary point k = (1, 0, −0.5) they part by 2αk, with a linear coefficient α of 0.08 eV Å roughly along [0 0 1], under 0.05 along [0 1 0], and next to nothing at right angles to both. The spins mix Rashba's pattern with a radial one. Their component along any one axis makes up at most 79% of their squared length, with each direction of k weighted by its splitting squared. Rashba's pattern makes up 27% of the spins' squared length, with the same weights.", "Spins at the conduction edge: the band's two branches lie 12 meV apart, with their spins along [1 0 0]. The edge is a valley away from the k-points at which time reversal makes them meet, so it has no linear coefficient. Of such points the band comes nearest to the edge at the zone-boundary point k = (0, 0, 0.5), 338 meV higher, near which its branches part by 2αk, with α of 0.07 eV Å roughly along [2 0 3], under 0.05 along [3 0 −2], and next to nothing at right angles to both."]}, "run_times": {"this_property": ["r²SCAN single point, 2 runs (8 atoms): 7 s (45 k-points) and 12 s (240 k-points) on 4 vCPUs (Intel Xeon).", "r²SCAN single point with band energies, 3 runs (8 atoms, 45 k-points): from 6 s (bands at 45 k-points) to 11 s (bands at 65 k-points) on 4 vCPUs, summing to 28 s.", "r²SCAN+SOC single point with band energies (8 atoms, 45 k-points, with a search for the band edges over many further k-points): 17 s on 16 vCPUs (Intel Xeon).", "Together these used 7.7 vCPU-minutes."]}}